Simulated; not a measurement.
{"formula": "Sc12Ni6Bi", "space_group": "Im-3", "property": "electric field gradients and quadrupole couplings", "method": {"name": "r²SCAN", "program": "our DFT code", "known_error": "In our tests on 74 crystals, 83 quadrupole couplings of various elements lay typically 10% from the measured ones, and within 25% four times in five, though small ones can be far off."}, "notes": ["The gradients are for atoms at rest. Vzz is the tensor's principal value of largest size. A coupling is the size of eQVzz/h, for the isotope's tabulated quadrupole moment Q (Stone, IAEA, INDC(NDS)-0833, 2021).", "Spin–orbit coupling is left out, which can move the gradients at and beside Bi. In our tests it moved some heavy elements' by next to nothing, and Bi's in Bi₂Se₃ by over half.", "The gradient at Ni is less sure than the known error says. In our repeats of gradients over 0.3 × 10²¹ V/m² that passed our other checks, our DFT code's and VASP's sizes differed by over a quarter at 17 of 48 sites of Ni and 12 of 44 of Ir, against 4% of all others."], "caution": "Some of these results are doubtful; see the notes after them.", "structure": {"cell": {"a": 9.055}, "sites": [["Sc", "24g", 0, 0.1896, 0.303], ["Ni", "12e", 0.131, 0, 0.5], ["Bi", "2a", 0, 0, 0]], "relaxed_in": "r²SCAN", "starting_structure": "a calculated one from the Alexandria database"}, "values": {"sites": {"Sc": {"Vzz_1e21_V_per_m2": -2.32, "asymmetry": 0.66, "Vzz_axis": "at 82° to its shortest bond (to Ni)", "isotope": "45Sc", "quadrupole_coupling_size_MHz": 12.4, "highest_NQR_line_MHz": 2.53}, "Ni": {"Vzz_1e21_V_per_m2": -8.69, "asymmetry": 0.88, "isotope": "61Ni", "quadrupole_coupling_size_MHz": 34.0, "highest_NQR_line_MHz": 19.1}, "Bi": {"Vzz_1e21_V_per_m2": 0.0}}}, "ground_state": {"method": "r²SCAN", "program": "our DFT code", "energy_above_hull_meV_per_atom": 8, "magnetic_order": "none"}, "notes_on_the_results": {"notes": ["At Ni, a coarser mesh of k-points may change the gradient by up to a quarter, or by 0.04 × 10²¹ V/m² where it is small.", "Where the asymmetry is near 1, Vzz's sign and axis say little."]}, "run_times": {"this_property": ["Our DFT code, r²SCAN single point with electric field gradients (19 atoms, 8×8×8 k-mesh): 19 s on 16 vCPUs (AMD EPYC).", "Our DFT code, r²SCAN single point with electric field gradients (19 atoms, 256 k-points): 34 s on 4 vCPUs (AMD EPYC).", "Together these used 7.3 vCPU-minutes."]}}